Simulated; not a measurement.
{"formula": "BaTh2ZnP4", "space_group": "Cmcm", "property": "electric field gradients and quadrupole couplings", "method": {"name": "r²SCAN+rVV10", "program": "dft", "known_error": "In our tests on 74 crystals, 83 quadrupole couplings of various elements lay typically 10% from the measured ones, and within 25% four times in five, though small ones can be far off."}, "notes": ["The gradients are for atoms at rest. Vzz is the tensor's principal value of largest size. A coupling is the size of eQVzz/h, for the isotope's tabulated quadrupole moment Q (Stone, IAEA, INDC(NDS)-0833, 2021). A site's number counts its element's sites in the structure's order.", "Spin–orbit coupling is left out, which can move the gradients at and beside Th. In our tests it moved some heavy elements' by next to nothing, and Bi's in Bi₂Se₃ by over half.", "We haven't compared a gradient at Th with measurement, so the known error doesn't cover it."], "caution": "Some of these results are doubtful; see the notes after them.", "values": {"sites": {"Ba": {"Vzz_1e21_V_per_m2": 1.83, "asymmetry": 0.14, "isotope": "137Ba", "quadrupole_coupling_size_MHz": 10.5, "highest_NQR_line_MHz": 5.25}, "Th": {"Vzz_1e21_V_per_m2": 6.08, "asymmetry": 0.44, "isotope": "229Th", "quadrupole_coupling_size_MHz": 458, "highest_NQR_line_MHz": 133}, "Zn": {"Vzz_1e21_V_per_m2": 1.47, "asymmetry": 0.88, "Vzz_axis": "along b", "isotope": "67Zn", "quadrupole_coupling_size_MHz": 4.33, "highest_NQR_line_MHz": 1.17}, "P1": {"Vzz_1e21_V_per_m2": 4.06, "asymmetry": 0.36}, "P2": {"Vzz_1e21_V_per_m2": -6.17, "asymmetry": 0.82}, "P3": {"Vzz_1e21_V_per_m2": 2.38, "asymmetry": 0.86}}}, "structure": {"cell": {"a": 4.184, "b": 14.096, "c": 14.086}, "sites": [["Ba", "4c", 0, 0.1073, 0.25], ["Th", "8f", 0, 0.3663, 0.0579], ["Zn", "4c", 0, 0.8399, 0.25], ["P", "4a", 0, 0, 0], ["P", "4c", 0, 0.4329, 0.25], ["P", "8f", 0, 0.2627, 0.6159]], "relaxed_in": "r²SCAN+rVV10", "starting_structure": "a calculated one from the Alexandria database"}, "ground_state": {"method": "r²SCAN+rVV10", "program": "dft", "energy_above_hull_meV_per_atom": 4, "magnetic_order": "none"}, "notes_on_the_results": {"notes": ["Where the asymmetry is near 1, Vzz's sign and axis say little.", "The remaining notes are on the crystal's structure and ground state.", "In r²SCAN+rVV10, a gap as narrow as this crystal's is often half the real one, or less."]}, "run_times": {"this_property": ["r²SCAN+rVV10 single point with electric field gradients (16 atoms, 96 k-points): 15 s on 16 vCPUs (Intel Xeon)."]}}